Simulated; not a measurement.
{"formula": "ScNbZn4", "space_group": "F-43m", "property": "orbital make-up of the electronic states", "method": {"name": "r²SCAN, with Löwdin's projections of the states", "program": "our DFT code", "known_error": "In our tests on 61 crystals, our DFT code and VASP agreed within 0.05 eV on a centre and 1 point on a share nine times in ten, but another choice of orbitals often changes a share by 10 to 60% of itself, and typically moves a centre by 0.1 eV, or by 0.3 for an early metal's d and 0.7 for a metal's p."}, "notes": ["Our DFT code projects the states on free atoms' orbitals, made orthogonal by Löwdin's method, and our own script averages over energy, so counts and shares are approximate.", "A shell's centre is the mean energy of the middle 80% of its filled states, over all its element's atoms, and its marks are the means around their 10% and 90% points. Its count includes its share of the bonds, so a formally empty shell has one too.", "In our tests against measurement (in arXiv:1505.05245 and arXiv:2007.11150), r²SCAN put the d states of Zn and Cd 1.6 to 3.2 eV too high.", "Energies are from the Fermi level, and states are counted down to −17 eV. A shell may have gaps between its marks, so its centre is a mean and needn't be a level. Weight in a distant band can pull a mark far out, and the centre too.", "Densities of states are of both spins, and are converged to about 5%, except beside narrow peaks and in dips. Those at the Fermi level are averaged over about 0.1 eV, so beside a steep edge they take in its tail.", "The rest of the states lies in shells that aren't named, such as most elements' outer s, or in no orbital, as between the atoms. Most metals' empty p shells aren't projected on, so their neighbours' counts and shares take in part of that weight.", "The d shell of Sc is wide enough to take in part of the neighbours' states, so its weight in the filled states and at the Fermi level can be too high.", "The remaining notes are on the crystal's structure and ground state.", "r²SCAN can give a metal moments that are too large, or that the real one lacks, and can choose the wrong order."], "structure": {"cell": {"a": 7.234}, "sites": [["Sc", "4a", 0, 0, 0], ["Nb", "4c", 0.25, 0.25, 0.25], ["Zn", "16e", 0.6243, 0.6243, 0.6243]], "relaxed_in": "r²SCAN", "starting_structure": "a calculated one from the Alexandria database"}, "values": {"filled_shells": {"Sc 3d": {"electrons_per_atom": 2.2, "centre_eV": -1.49, "lower_mark_eV": -5.3, "upper_mark_eV": -0.4}, "Nb 4d": {"electrons_per_atom": 4.8, "centre_eV": -1.55, "lower_mark_eV": -4.8, "upper_mark_eV": -0.4}, "Zn 3d": {"electrons_per_atom": 9.9, "centre_eV": -7.37, "lower_mark_eV": -8.0, "upper_mark_eV": -6.9}}, "states_at_the_fermi_level_per_eV_per_atom": 0.32, "mean_states_per_eV_per_atom_in_ranges_from_the_fermi_level": {"−1.5 to 0 eV": 0.68, "−0.3 to 0 eV": 0.44, "0 to 0.3 eV": 0.31, "0 to 1.5 eV": 0.42}, "shares_at_the_fermi_level_percent": {"Nb 4d": 40, "Sc 3d": 18, "Zn 3d": 2, "the rest": 39}, "states_at_the_fermi_level_per_eV_per_atom_of_its_element": {"Sc 3d": 0.35, "Nb 4d": 0.79, "Zn 3d": 0.011}}, "ground_state": {"method": "r²SCAN", "program": "our DFT code", "energy_above_hull_meV_per_atom": 56, "magnetic_order": "ferromagnetic"}, "notes_on_the_results": {"notes": ["Within 1.5 eV of the Fermi level the density of states, per eV and atom and averaged over about 0.1 eV, is highest (1.05) at −0.80 eV. It stays above half of that from −1.43 to −0.28 eV. Within 1.5 eV of the Fermi level it is lowest (0.21) at +1.20 eV."]}, "run_times": {"this_property": ["Our DFT code, r²SCAN single point with density of states (6 atoms, 9×9×9 k-mesh, 16×16×16 k-mesh for the density of states, spin-polarised): 88 s on 4 vCPUs (Intel Xeon)."]}}